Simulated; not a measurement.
{"formula": "CaSO4", "space_group": "Pnma", "property": "band gap", "method": {"name": "HSE06, without phonons or spin–orbit coupling, but for the values that name the coupling", "program": "dft"}, "notes": ["HSE06's band edges were sought on its k-mesh, at points where the ground state's bands lie at or near their edges, and where its own levels pointed to a narrower gap. So a place that symmetry doesn't fix is usually taken from those bands, and is only rough.", "Coordinates of k are in the reciprocal axes of the conventional cell."], "values": {"band_gap_eV": 8.14, "gap_type": "indirect, but nearly direct", "valence_top_at": "near k = (0, 0, 0.18)", "conduction_bottom_at": "Γ", "least_direct_gap_eV": 8.16, "least_direct_gap_at": "Γ", "band_gap_with_spin_orbit_eV": 8.14}, "structure": {"cell": {"a": 7.811, "b": 5.3, "c": 6.826}, "sites": [["Ca", "4c", 0.1924, 0.25, 0.1786], ["S", "4c", 0.0529, 0.25, 0.6772], ["O", "4c", 0.1991, 0.25, 0.54], ["O", "4c", 0.3884, 0.25, 0.9251], ["O", "8d", 0.0637, 0.0208, 0.8029]], "relaxed_in": "r²SCAN", "starting_structure": "a calculated one from the Materials Project"}, "ground_state": {"method": "r²SCAN", "program": "dft", "energy_above_hull_meV_per_atom": 44, "band_gap_eV": 6.97, "magnetic_order": "none"}, "notes_on_the_results": {"notes": ["At their nearest, the two edges' k-points lie 0.16 Å⁻¹ apart.", "Spin–orbit coupling doesn't change the gap in r²SCAN on this structure, and so is taken not to change HSE06's.", "The remaining notes are on the crystal's structure and ground state.", "The crystal lies 44 meV per atom above another structure of this formula, a measured one (COD 9017811) in space group Cmcm."], "on_the_method": {"known_error": "In our tests on 19 crystals other than halides to which it gave over 6 eV, HSE06 missed the measured gap, mostly an edge of absorption, by 0.65 eV on average, and was usually too narrow."}}, "run_times": {"this_property": ["HSE06 single point with band energies (24 atoms, 24 k-points, bands at 7 k-points): 26 s on 16 vCPUs (AMD EPYC).", "r²SCAN+SOC single point with band energies (24 atoms, 36 k-points, with a search for the band edges over many further k-points): 21 s on 16 vCPUs (AMD EPYC).", "Together these used 13 vCPU-minutes.", "Of these, the runs added for a study of the band edges with spin–orbit coupling (methods run: r²SCAN+SOC) used 5.6 vCPU-minutes.", "A calculation may also rest on runs that weren't added for it."]}}